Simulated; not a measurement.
{"formula": "EuSi(PO4)2", "space_group": "C2/m", "property": "relaxed structure and formation energy", "method": {"name": "r²SCAN", "program": "dft", "known_error": "On oxides and halides in our tests, it missed measured formation enthalpies by 0.07 eV per atom and volumes by 1% on average. Its competing phases and elements may have used any of our builds. Put on one zero, their energies agreed within 0.13 meV per atom in nine of ten, but about one magnetic run in fifty ended in another state."}, "notes": ["A learned potential took the relaxation's first steps, and DFT finished it. No distortion of lower symmetry was looked for, except any that an order of spins or orbitals brings, so the crystal may be unstable against one.", "The hull is built from a list of measured and predicted phases of these elements, in the same method. Most of those were relaxed by a learned potential and then loosely by DFT, which in a few left the potential's cell as it was.", "A label such as O1 counts that element's sites, in the structure's order.", "Our list of phases has no other structure of this formula, so none was compared.", "r²SCAN can make the volume of a compound of divalent Eu 5% too small.", "r²SCAN can choose the wrong magnetic order, or give one to a crystal that really has none."], "caution": "Some of these results are doubtful; see the notes after them.", "structure": {"cell": {"a": 7.776, "b": 4.972, "c": 7.269, "beta": 94.3}, "sites": [["Eu", "2a", 0, 0, 0], ["Si", "2c", 0, 0, 0.5], ["P", "4i", 0.3655, 0, 0.7017], ["O", "4i", 0.2199, 0, 0.5504], ["O", "4i", 0.314, 0, 0.8977], ["O", "8j", 0.0212, 0.2471, 0.324]], "relaxed_in": "r²SCAN", "before_relaxation": {"source": "a calculated one from the Open Quantum Materials Database", "space_group": "C2/m", "cell": {"a": 7.649, "b": 4.973, "c": 6.975, "beta": 94.26}, "sites": [["Eu", "2a", 0, 0, 0], ["Si", "2c", 0, 0, 0.5], ["P", "4i", 0.367, 0, 0.7115], ["O", "4i", 0.2241, 0, 0.5467], ["O", "4i", 0.3104, 0, 0.9147], ["O", "8j", 0.0168, 0.2459, 0.3134]]}}, "values": {"formation_energy_eV_per_atom": -2.782, "energy_above_hull_meV_per_atom": 32, "cohesive_energy_eV_per_atom": 5.81, "band_gap_eV": 1.42, "gap_is_direct": false, "least_direct_gap_eV": 1.44, "density_g_per_cm3": 4.39, "volume_Å3_per_atom": 11.68, "magnetic_order": "ferromagnetic", "kind_of_order_is_decided_in_this_method": false, "net_moment_μB_per_formula_unit": 7.0, "dimensions_of_bonding": 3, "is_polar": false, "nearest_neighbours_Å": {"P–O": 1.51, "Si–O": 1.72, "Eu–O": 2.6}, "neighbours": {"Eu": "10 O (2 at 2.60, 4 at 2.65 and 4 at 2.94 Å)", "Si": "6 O (2 at 1.72 and 4 at 1.79 Å) [SiO₆ octahedron, angles 87 to 93°]", "P": "4 O (1 at 1.51, 1 at 1.52 and 2 at 1.55 Å)", "O1": "1 P at 1.52 Å and 1 Si at 1.72 Å (P–O–Si 146°)", "O2": "1 P at 1.51 Å and 3 Eu (1 at 2.60 and 2 at 2.94 Å)", "O3": "1 P at 1.55 Å, 1 Si at 1.79 Å (P–O–Si 136°) and 1 Eu at 2.65 Å"}, "shortest_distances_of_other_pairs_Å": {"Eu–Si": 3.63}, "lowest_mixture_of_other_formulas": [{"formula": "Eu2P3O10", "space_group": "Cm", "share_of_atoms": 0.625, "formation_energy_eV_per_atom": -2.863, "structure_is_by_analogy": true}, {"formula": "Si5O(PO4)6", "space_group": "R-3", "share_of_atoms": 0.2, "formation_energy_eV_per_atom": -2.603, "structure_is_from": "the Materials Project"}, {"formula": "SiO2", "space_group": "P3_221", "share_of_atoms": 0.167, "formation_energy_eV_per_atom": -3.021, "structure_is_from": "the Materials Project"}, {"formula": "P", "share_of_atoms": 0.008}], "energy_above_that_mixture_meV_per_atom": 32}, "notes_on_the_results": {"notes": ["The lowest orders that were compared lie within 1 meV per magnetic atom of each other, so in this method the crystal would order only below about 10 K, if at all, unless other pairs of spins couple more strongly.", "Through its 10 O, Eu shares edges with 6 Eu, 2 Si and 4 P, and corners with 2 P. Through its 6 O, Si shares edges with 2 Eu, and corners with 6 P. Through its 4 O, P shares edges with 2 Eu, and corners with 1 Eu and 3 Si.", "The formation energy is relative to distorted bcc Eu (antiferromagnetic in r²SCAN), diamond Si, black P (measured enthalpies usually start from red P or else from white P, which lies higher) and O₂ molecules.", "The relaxed crystal is itself among the listed phases, one from OQMD.", "Going by its formulas, the lowest mixture of competing phases holds more trivalent Eu than the crystal does. r²SCAN binds that ion too weakly, and so puts the crystal too low against that mixture.", "The magnetic order is undecided, since the lowest states are too close to rank with confidence.", "The gap depends on the order: in r²SCAN and on the same k-points, another state, with opposed spins and no net moment, has a gap that is 0.11 eV wider.", "The band gap is indirect, from the zone-boundary point k = (0.5, 0.5, 0) to Γ. Both edges of the gap belong to the majority spin. The least direct gap within one spin lies at Γ. r²SCAN puts europium's filled 4f states too high, so the real gap may be much wider than r²SCAN's. Here k is in the reciprocal axes of the conventional cell."]}, "run_times": {"relaxation_and_ground_state": ["The learned potential PET-OMat, first guess at the structure, which DFT may not use (12 atoms): 12 s on 4 vCPUs (AMD EPYC).", "r²SCAN single point, 8 runs (spin-polarised): from 16 s (12 atoms, 48 k-points, light settings) to 24 s (12 atoms, 64 k-points) on 4 vCPUs (Intel Xeon), summing to 2.4 min.", "r²SCAN single point, 5 runs (spin-polarised): from 6 s (24 atoms, 24 k-points, light settings) to 13 s (24 atoms, 162 k-points) on 16 vCPUs (Intel Xeon), summing to 49 s.", "r²SCAN relaxation (12 atoms, 64 k-points, spin-polarised, 6 steps): 10 s on 16 vCPUs (Intel Xeon).", "r²SCAN single point with band energies, 2 runs (12 atoms, 324 k-points, spin-polarised): 9 s (bands at 28 k-points) and 20 s (bands at 150 k-points) on 16 vCPUs (Intel Xeon).", "Together these used 34 vCPU-minutes."]}}